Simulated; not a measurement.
{"formula": "Dy5Ga3", "space_group": "I4/mcm", "property": "electric field gradients and quadrupole couplings", "method": {"name": "r²SCAN", "program": "our DFT code", "known_error": "These runs use our DFT code's usual PAW data, as the ground state did."}, "notes": ["The gradients are for atoms at rest. Vzz is the tensor's principal value of largest size. A coupling is the size of eQVzz/h, for the isotope's tabulated quadrupole moment Q (Stone, IAEA, INDC(NDS)-0833, 2021). A site's number counts its element's sites in the structure's order.", "The gradients are those of the magnetic state, whose order, uneven filling of the orbitals or slight distortion can give a site a gradient or an asymmetry that the structure's symmetry forbids. Where it makes a site's atoms differ, the largest is given. An NQR line leaves out the hyperfine field of that order, which would split it.", "In our tests on five metals of lanthanides with 4f in the core, each relaxed in both codes, our DFT code's and VASP's gradients at atoms other than the lanthanide and Pt differed by up to a quarter, and small ones and their asymmetries by more.", "Any hyperfine field from the 4f moments of Dy is left out.", "The remaining notes are on the crystal's structure and ground state.", "Dy is calculated as trivalent, with its 4f electrons held in the core, so their moment and levels are left out. Its PAW file is pslibrary's, regenerated with an added f projector that was set by agreement with VASP."], "caution": "Some of these results are doubtful; see the notes after them.", "structure": {"cell": {"a": 7.601, "c": 14.075}, "sites": [["Dy", "4c", 0, 0, 0], ["Dy", "16l", 0.1705, 0.6705, 0.1472], ["Ga", "4a", 0, 0, 0.25], ["Ga", "8h", 0.3789, 0.8789, 0]], "relaxed_in": "r²SCAN", "starting_structure": "a measured one from the Crystallography Open Database"}, "values": {"sites": {"Dy1": {"Vzz_1e21_V_per_m2": null}, "Dy2": {"Vzz_1e21_V_per_m2": null}, "Ga1": {"Vzz_1e21_V_per_m2": 2.0, "asymmetry": 0.0, "Vzz_axis": "along c (towards a neighbouring Dy)", "isotope": "69Ga", "quadrupole_coupling_size_MHz": 8.29, "highest_NQR_line_MHz": 4.14}, "Ga2": {"Vzz_1e21_V_per_m2": 3.94, "asymmetry": 0.51, "Vzz_axis": "at right angles to c (towards a neighbouring Ga)", "isotope": "69Ga", "quadrupole_coupling_size_MHz": 16.3, "highest_NQR_line_MHz": 8.48}}}, "ground_state": {"method": "r²SCAN", "program": "our DFT code", "energy_above_hull_meV_per_atom": null, "magnetic_order_without_4f_moments": "ferromagnetic", "kind_of_order_is_decided_in_this_method": false}, "notes_on_the_results": {"notes": ["In 10²¹ V/m², Vzz comes out as +20.8 (asymmetry 0.00) at Dy1 and +4.41 (asymmetry 0.56) at Dy2. That isn't given as a value, since the 4f electrons are frozen as a round shell, which leaves out their own gradient.", "By Löwdin's projections in our DFT code, Ga1's p orbital along the axis of Vzz holds 0.92 electrons, and the two across it 0.95 each on average; Ga2's p orbital along the axis of Vzz holds 0.77 electrons, and the two across it 0.94 each on average. These counts move charge from anions to cations, so they compare only between sites with like neighbours, and to about 0.03 electron. In our tests an imbalance of under 0.2 electron followed the gradient poorly.", "The remaining notes are on the crystal's structure and ground state.", "The magnetic order is undecided, since a rougher run with opposed spins, which are slight within the atomic spheres, ended near or below parallel spins and wasn't followed up. DFT often gives a metal weak moments, outside its 4f shells, that the real one lacks, so this one's may not be real.", "We don't give the energy above the hull, which is in doubt."]}, "run_times": {"this_property": ["Our DFT code, r²SCAN single point with electric field gradients (16 atoms, 432 k-points, spin-polarised): 2.8 min on 16 vCPUs (Intel Xeon).", "Our DFT code, r²SCAN single point with electric field gradients on a coarser k-mesh as a check (16 atoms, 245 k-points, spin-polarised): 16 min on 4 vCPUs (Intel Xeon).", "Our DFT code, r²SCAN single point, 2 runs (16 atoms, 245 k-points, spin-polarised): 56 to 92 s each on 16 vCPUs (AMD EPYC).", "Together these used 2.4 vCPU-hours."]}}